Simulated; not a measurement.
{"formula": "BaSr4O5", "space_group": "C2/m", "property": "band gap", "method": {"name": "HSE06, without phonons or spin–orbit coupling, but for the values that name the coupling", "program": "dft", "known_error": "In our tests on four oxides of alkali or alkaline-earth metals to which it gave over 4 eV, HSE06 was 1.0 to 1.7 eV narrower than the measured band gap."}, "notes": ["Coordinates of k are in the reciprocal axes of the conventional cell.", "In hindsight, the tests on four oxides probably overstate HSE06's error by about a fifth, since for Li₂O and CaO they set its indirect gap against a measured one that is probably direct. With its direct gaps for those two, HSE06 is about 0.8 to 1.35 eV too narrow."], "structure": {"cell": {"a": 12.296, "b": 3.698, "c": 9.095, "beta": 119.57}, "sites": [["Ba", "2a", 0, 0, 0], ["Sr", "4i", 0.1981, 0, 0.7963], ["Sr", "4i", 0.399, 0, 0.5951], ["O", "2c", 0, 0, 0.5], ["O", "4i", 0.2038, 0, 0.309], ["O", "4i", 0.3942, 0, 0.108]], "relaxed_in": "r²SCAN", "starting_structure": "a calculated one from the Alexandria database"}, "values": {"band_gap_eV": 4.4, "gap_type": "indirect", "valence_top_at": "zone-boundary point k = (0.5, 0.5, 0)", "conduction_bottom_at": "zone-boundary point k = (1, 0, 0)", "least_direct_gap_eV": 4.45, "least_direct_gap_at": "zone-boundary point k = (0.5, 0.5, 0)", "band_gap_with_spin_orbit_eV": 4.36}, "ground_state": {"method": "r²SCAN", "program": "dft", "energy_above_hull_meV_per_atom": 17, "band_gap_eV": 3.41, "magnetic_order": "none"}, "notes_on_the_results": {"notes": ["The gap with spin–orbit coupling is HSE06's, less the 0.04 eV that the coupling takes from the gap in r²SCAN on this structure."]}, "run_times": {"this_property": ["HSE06 single point with band energies (10 atoms, 30 k-points, bands at 3 k-points): 34 s on 16 vCPUs (AMD EPYC).", "r²SCAN+SOC single point with band energies (10 atoms, 54 k-points, with a search for the band edges): 99 s on 16 vCPUs (Intel Xeon).", "Together these used 35 vCPU-minutes.", "Of these, the runs added for a study of the band edges with spin–orbit coupling used 26 vCPU-minutes."]}}